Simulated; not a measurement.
{"subject": "Diffusion of one Ir adatom on Ir(111) with Mn in a quarter of its top layer", "series": ["Ir adatoms on Ir(111), with a solute in a quarter of its top layer, in which the solute changes"], "substrate": "The cell has Ir₆₀Mn₄ and one adatom, in 10.83 × 10.83 Å at 60°, and is 22.1 Å high. It was cut from the fcc crystal (a = 3.830 Å in PBEsol), with close-packed rows along x, and its lowest 32 atoms are held. The added element's arrangement is a chosen model, p(2×2), and wasn't compared with others, such as mixed, clustered or misfitted ones. In PBEsol the slab's moments of over 0.3 μB are all parallel. The clean slab was relaxed in each semilocal method, also from one random shake, which found nothing lower by over 0.02 eV. No other reconstruction was tried, whatever the real face does.", "method": {"PBEsol": "Plane-wave PAW in the DFT code, with a cutoff of 420 eV (the middle of a smooth one), 3 × 3 k-points centred on Γ, Gaussian smearing of 0.15 eV extrapolated to zero, and a dipole correction. Spin is collinear, with a free moment. Each site and saddle is converged to 0.03 eV/Å on DFT's own forces, and each saddle's DFT curvature along its path is negative or nearly zero, unless a doubt says otherwise. Forces had an SCF tolerance of 1e-6 eV an atom, which is looser than the default. Each energy had the default, and the program's search for lower electronic states. In a magnetic slab that search keeps the order of the slab's moments.", "r²SCAN+rVV10": "Converged in the same way at its own lattice constant (+0.1%), with a cutoff of 570 eV. Its points began at PBEsol's, and it had no search of its own for other sites or paths.", "RPBE": "Converged in the same way at its own lattice constant (+1.5%), with a cutoff of 420 eV. Its points began at PBEsol's, and it had no search of its own for other sites or paths.", "search": "The learned potential PET-OMat-S v1.0.0, corrected to this case's 25 PBEsol points, proposed the structures. From 12 unlike places it found 4 sites and traced 4 paths between sites, and 6 exchanges with one surface atom, of which DFT followed the lowest if it came within about 0.6 eV of the hops. Every energy here is DFT's, but which sites a saddle joins, and the stability of each point in other directions, rest on that corrected potential. An exchange that DFT didn't follow can still end far below the adatom's lowest site.", "left_out": "The energies have no zero-point or thermal part, and no spin–orbit coupling. The cell is neutral, and the surface has no defects but those named."}, "known_errors": ["No measurement on a strained, capped, alloyed or partly covered metal was compared. Against 87 measured barriers on flat faces, mostly of metals, r²SCAN+rVV10's median error is 26% (0.08 eV), more often too high than too low, which misses our mark of 20%. Between cases that share an adatom or a substrate and differ by over 0.1 eV, it has the right order in 169 of 186 pairs, with a mean error of 47% of the mean difference. The measurements have errors too, and those of different laboratories sometimes differ severalfold. On the 67 that all three have, the median errors are 25% in r²SCAN+rVV10, 26% in PBEsol and 19% in RPBE.", "Against 26 measured adsorption energies of metal atoms, nearly all on metals, r²SCAN+rVV10's median error is 26% (0.53 eV; always guessing the measured median gives 15%), and it binds too strongly in 21. That misses our mark of 10%.", "A harder search from other starts, begun on another potential, was made for 24 random cases of this sort. It changed none of 31 barriers by over 0.03 eV, and 2 more had a value in only one of the searches. Rearranged structures are only met by chance, and it met one over 0.1 eV below the usual search's lowest in 1 of those cases. In one its lowest site was 1.6 eV (20%) higher.", "In 15 random cases on flat metals, two more layers with a finer k-mesh and more vacuum changed barriers by a mean of 0.01 eV (2% of their mean size) and at most 0.03 eV, and adsorption energies by a mean of 0.04 eV (1% or less of their mean size) and at most 0.14 eV. In 1 case the larger cell gave no barrier. In one more the two cells' lowest sites were unlike structures, 2.8 eV apart.", "In 11 random cases on flat metals, a wider cell changed barriers by a mean of 0.01 eV (3% of their mean size) and at most 0.07 eV, and adsorption energies by a mean of 0.04 eV (1% of their mean size) and at most 0.11 eV. In one more the two cells' lowest sites were unlike structures, 1.1 eV apart."], "meanings": "An adsorption energy is from the clean slab and the free atom, and is negative where the atom binds. A barrier for hopping is the highest saddle on the lowest route that was found from the adatom's lowest site to a copy of it, less that site's energy. A structure counts as rearranged, and not as a site, if an atom of the slab has left its place, or if the adatom lies over 2 Å below where it would touch the slab from above (by covalent radii).", "doubts": ["Some of these results are doubtful; see the notes after them."], "energies_eV": {"barrier for hopping, in the easiest direction": {"PBEsol": 0.49, "r²SCAN+rVV10": 0.613, "RPBE": 0.494}, "adsorption energy": {"PBEsol": -6.503, "r²SCAN+rVV10": -5.924, "RPBE": -5.15}}, "agreement_between_methods": ["The barrier for hopping spans 0.123 eV among these 3 methods, or 23% of their mean size.", "The adsorption energy spans 1.353 eV among these 3 methods, or 23% of their mean size.", "They agree on the sign of each energy that more than one of them gives."], "rates_per_second": {"about": "At 25, 100, 250 and 400 °C, for crossing one copy of that saddle from the site that its barrier counts from, by transition-state theory with no tunnelling or recrossing. Every method takes PBEsol's prefactors, which treat the adatom alone, on a held slab, as a quantum harmonic oscillator. The prefactors haven't been checked against measurements, and an error of 0.1 eV in a barrier changes a rate 49-fold at 25 °C and 5.6-fold at 400 °C.", "hopping, in the easiest direction": {"prefactor": "2.4e12, 2.3e12, 2.3e12, 2.3e12 (from vibrations of 2.7, 2.7 and 5.0 THz at the site, and 3.2 and 5.0 THz across the saddle)", "PBEsol": "1.2e4, 5.7e5, 4.5e7, 5.0e8", "r²SCAN+rVV10": "1.0e2, 1.2e4, 2.9e6, 6.0e7", "RPBE": "1.0e4, 5.0e5, 4.1e7, 4.7e8", "fastest_over_slowest": "1.2e2, 46, 15, 8.3"}}, "routes_in_PBEsol": {"barrier for hopping, in the easiest direction": "Routes of this height span the whole plane. On the corrected potential one of them has 4 moves, of 1.8, 1.3, 1.3 and 1.8 Å, and advances by (2.7, -4.7) Å."}, "sites_and_saddles_in_PBEsol": {"lowest site": {"place": "an hcp hollow (above an atom of the second layer)", "nearest_neighbours_A": "3 Ir at 2.44", "height_over_the_clean_slab's_outermost_atom_A": 1.79, "most_displaced_atom_of_the_slab": "Ir, by 0.14 Å", "adatom's_Bader_charge_e": -0.12, "adatom's_Hirshfeld_moment_muB_along_the_top_layer's": 0.52, "change_in_the_work_function_eV": -0.49, "atoms_around_the_adatom_A": "Ir 0.00 0.00 0.00; Ir 0.00 -1.67 -1.78; Ir 1.45 0.84 -1.78; Ir -1.45 0.84 -1.78; Mn 2.74 -1.58 -1.79; Mn -2.74 -1.58 -1.79; Mn 0.00 3.17 -1.79; Ir 0.00 0.00 -3.99"}, "saddle of the hop": {"energy_over_the_lowest_site_eV": 0.49, "place": "a bridge", "nearest_neighbours_A": "2 Ir at 2.39, 1 Mn at 2.78", "height_over_the_clean_slab's_outermost_atom_A": 1.84, "most_displaced_atom_of_the_slab": "Ir, by 0.15 Å", "adatom's_Bader_charge_e": -0.19, "adatom's_Hirshfeld_moment_muB_along_the_top_layer's": 0.46, "change_in_the_work_function_eV": -0.44, "adatom's_rough_share_of_the_motion_along_the_path": 0.88, "atoms_around_the_adatom_A": "Ir 0.00 0.00 0.00; Ir -0.61 1.36 -1.86; Ir 0.88 -1.21 -1.86; Mn -1.88 -1.09 -1.73; Ir 2.15 1.24 -1.87; Ir -0.55 -3.49 -1.90; Ir -3.30 1.27 -1.90; Mn 3.55 -1.10 -1.86; Mn 0.82 3.62 -1.86; Ir 0.82 0.48 -4.05"}, "other site 1": {"energy_over_the_lowest_site_eV": 0.117, "place": "0.2 Å from an hcp hollow (above an atom of the second layer)", "nearest_neighbours_A": "1 Mn at 2.26, 2 Ir at 2.44", "height_over_the_clean_slab's_outermost_atom_A": 1.57, "most_displaced_atom_of_the_slab": "Mn, by 0.25 Å", "adatom's_Bader_charge_e": -0.21, "adatom's_Hirshfeld_moment_muB_along_the_top_layer's": -0.03, "change_in_the_work_function_eV": -0.33, "atoms_around_the_adatom_A": "Ir 0.00 0.00 0.00; Mn 0.00 -1.56 -1.64; Ir 1.49 1.11 -1.58; Ir -1.49 1.11 -1.58; Ir 2.68 -1.33 -1.62; Ir -2.68 -1.33 -1.62; Ir 0.00 0.24 -3.75; Ir 0.00 3.41 -1.63"}}, "clean_surface": {"work_function_eV": {"PBEsol": 5.45, "r²SCAN+rVV10": 5.36, "RPBE": 5.12}, "top_layer's_d_band_centre_from_the_Fermi_level_eV": {"PBEsol": {"Ir": -2.11, "Mn": -0.63}}, "largest_Hirshfeld_moment_of_an_atom_muB": {"PBEsol": 3.26, "r²SCAN+rVV10": 3.93, "RPBE": 3.62}}, "free_atom": {"moment_muB": {"PBEsol": 3.0, "r²SCAN+rVV10": 3.0, "RPBE": 3.0}}, "notes_on_the_results": {"doubts": ["For the saddle of the hop, the program warned in r²SCAN+rVV10 that a lower magnetic order may exist."]}, "run_times": ["r²SCAN+rVV10 relaxation of a bulk metal in the DFT code (1 atoms): 12 s on 8 vCPUs (AMD EPYC).", "r²SCAN+rVV10 relaxation of a clean slab (64 atoms): 1,383 s on 16 vCPUs (AMD EPYC).", "PBEsol relaxation of a bulk metal in the DFT code (1 atoms): 8 s on 8 vCPUs (AMD EPYC).", "PBEsol relaxation of a clean slab, 2 runs (64 atoms): 43 to 338 s each on 16 vCPUs (AMD EPYC).", "search for sites and paths on the learned potential PET-OMat-S v1.0.0 (65 atoms): 296 s on 8 vCPUs (AMD EPYC).", "PBEsol single points that steer the search in the DFT code, 7 runs (65 atoms): 143 to 337 s each on 16 vCPUs (AMD EPYC, Intel Xeon).", "search for sites and paths on the learned potential PET-OMat-S v1.0.0, corrected to the DFT points so far, 3 runs (65 atoms): 116 to 354 s each on 8 vCPUs (AMD EPYC).", "PBEsol points that settle a minimum, and its search for lower states, in the DFT code, 2 runs (65 atoms): 686 to 783 s each on 16 vCPUs (AMD EPYC).", "PBEsol points that settle a saddle, and its search for lower states, in the DFT code (65 atoms): 949 s on 16 vCPUs (AMD EPYC).", "PBEsol single point of a clean slab, with the search for lower states, in the DFT code (64 atoms): 286 s on 16 vCPUs (AMD EPYC).", "PBEsol states of a free atom in the DFT code (1 atoms): 30 s on 8 vCPUs (AMD EPYC).", "PBEsol single points for the adatom's vibrations in the DFT code, 2 runs (65 atoms): 319 to 426 s each on 16 vCPUs (AMD EPYC).", "r²SCAN+rVV10 single point of a clean slab, with the search for lower states, in the DFT code (64 atoms): 682 s on 16 vCPUs (AMD EPYC).", "r²SCAN+rVV10 states of a free atom in the DFT code (1 atoms): 242 s on 8 vCPUs (AMD EPYC).", "r²SCAN+rVV10 points that settle a minimum, and its search for lower states, in the DFT code, 2 runs (65 atoms): 722 to 2,045 s each on 16 vCPUs (AMD EPYC).", "r²SCAN+rVV10 points that settle a saddle, and its search for lower states, in the DFT code (65 atoms): 4,892 s on 16 vCPUs (AMD EPYC).", "RPBE relaxation of a bulk metal in the DFT code (1 atoms): 9 s on 8 vCPUs (AMD EPYC).", "RPBE relaxation of a clean slab, 2 runs (64 atoms): 51 to 310 s each on 16 vCPUs (AMD EPYC).", "RPBE single point of a clean slab, with the search for lower states, in the DFT code (64 atoms): 269 s on 16 vCPUs (AMD EPYC).", "RPBE states of a free atom in the DFT code (1 atoms): 49 s on 8 vCPUs (AMD EPYC).", "RPBE points that settle a minimum, and its search for lower states, in the DFT code, 2 runs (65 atoms): 377 to 1,019 s each on 16 vCPUs (AMD EPYC).", "RPBE points that settle a saddle, and its search for lower states, in the DFT code (65 atoms): 1,383 s on 16 vCPUs (AMD EPYC)."]}